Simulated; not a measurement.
{"formula": "GaAlN2", "space_group": "I-42d", "property": "point defect", "of": {"defect": "Ga on Al's site"}, "method": {"name": "r²SCAN supercell at one k-point, searched from several starting structures in PBEsol, corrected for its size, and set against HSE06's band edges", "program": "VASP 6.6.1, with our DFT code for the band edges and the permittivity, and pydefect 0.10.1 for the correction", "known_error": "This sort of defect wasn't checked systematically, but donors' levels deeper than 0.1 eV were 0.4 eV from measured ones on average, and anion vacancies' 0.6 eV; formation energies were 0.5 eV off for Schottky and Frenkel pairs, nearly all in halides, and a like calculation of neutral oxygen vacancies was 0.8 eV off."}, "notes": ["Charges from +2 to −2 were calculated, in a supercell of 80 atoms whose images lie 9.9 Å apart. There, at one mean-value k-point, away from Γ, VASP relaxed twelve defect structures with PBEsol, and then, with r²SCAN, the best at each charge that the defect held. A relaxation stops, often at its first step in the second functional, once it is predicted to gain under 4 meV more in the first or 8 meV in the second, and that gain is counted. One that runs out of steps may have up to 50 meV left. The size correction (after Kumagai and Oba) uses a static permittivity of 8.9.", "N₂ is taken as no richer than at 1000 K and 1 bar, and all else is at 0 K.", "An electron that might trap itself beside it wasn't sought. Only the nearest neighbours are listed, so longer bonds may be left out. HSE06 often makes so wide a gap too narrow, by a few tenths of an eV or, in the widest, by over 2 eV, so levels may lie further from one edge or both than is given, and one just inside the true gap may be missed. The edges' error also passes into the formation energies of charged states, and of those with a shallow or localised carrier.", "The remaining notes are on the crystal's structure and ground state.", "The gap in r²SCAN is typically 20 to 30% too narrow, by our tests."], "caution": "Some of these results are doubtful; see the notes after them.", "values": {"host_band_gap_eV": 4.23, "stable_charges": [0], "transition_levels": [], "formation_energy_with_fermi_level_at_valence_band_top_eV": {"0": 0.06}, "formation_energy_with_fermi_level_in_mid_gap_eV": 0.06, "growth_for_these_energies": {"favours_the_defect": "most", "chemical_potentials_from_elements_at_0_K_eV": {"Ga": 0.0, "Al": -1.96}, "in_equilibrium_with": ["the phases into which the crystal would decompose, in its place", "solid GaN from the Materials Project"]}}, "structure": {"cell": {"a": 4.432, "c": 8.871}, "sites": [["Ga", "4a", 0, 0, 0], ["Al", "4b", 0, 0, 0.5], ["N", "8d", 0.2626, 0.25, 0.125]], "relaxed_in": "r²SCAN", "starting_structure": "a calculated one from the Alexandria database"}, "ground_state": {"method": "r²SCAN", "program": "our DFT code", "energy_above_hull_meV_per_atom": 14, "magnetic_order": "none"}, "notes_on_the_results": {"notes": ["Aligned by the mean electrostatic potential, HSE06's valence-band top lies 0.62 eV below r²SCAN's, and its conduction-band bottom 0.17 eV above r²SCAN's, whose gap is 3.43 eV with the supercell's settings. Unless it is said below, a deep level stays put while those edges move, so its depth changes by that edge's shift.", "The defect is neutral at every Fermi level, with no level in the gap.", "At a charge of 0, it has 4 N at 1.94 Å, where Al had 4 N at 1.89 Å.", "These energies put the crystal 14 meV per atom above its competing phases of other formulas, which is within the functional's error, so it is taken as level with them, which narrows the chemical potentials' range or fixes them.", "With the Fermi level at the valence-band top, the formation energy is 1.82 eV at a charge of +2. By these runs that charge is never stable, and in a larger cell the defect may not keep it.", "The remaining notes are on the crystal's structure and ground state.", "Another structure of this formula, one from the Materials Project in space group P3m1, lies 6 meV per atom below the crystal."]}, "run_times": {"this_property": ["Our DFT code, r²SCAN single point (8 atoms, 5×5×5 k-mesh): 5 s on 4 vCPUs (AMD EPYC).", "Our DFT code, HSE06 single point with band energies (8 atoms, 75 k-points, bands at 1 k-point): 14 s on 16 vCPUs (AMD EPYC).", "Our DFT code, r²SCAN single point with band energies (8 atoms, 245 k-points, bands at 4 k-points): 5 s on 4 vCPUs (AMD EPYC).", "Our DFT code, r²SCAN DFPT Γ-point phonons, permittivity and Born charges with their ground state (8 atoms, 5×5×5 k-mesh, further k-points of its own for the field's response): 22 s on 4 vCPUs (AMD EPYC).", "pydefect, finite-size charge corrections, 13 runs: 2 to 3 s each on 4 vCPUs, summing to 28 s.", "Its runs, timed or not, include those on the perfect crystal, and any on an element, but not those behind its hull of competing phases."]}}